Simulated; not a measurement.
{"formula": "Co5PdPt2", "space_group": "I4/mmm", "property": "magnetic moments under pressure", "method": {"name": "r²SCAN, from cells of slightly less and more volume with the shape and atoms relaxed, at 0 K", "program": "dft", "known_error": "In our tests of r²SCAN on three strongly magnetic metals, the net moment's fall with pressure was within 12% of the measured one in two of them, but three times too small in YFe₂, and in 29 crystals whose d ln m/d ln V was 1 or more, another meta-GGA found no magnetic order in half, and typically differed by a factor of two in the rest."}, "notes": ["The values leave out spin–orbit coupling.", "The remaining notes are on the crystal's structure and ground state.", "r²SCAN puts the magnetic metals Cr, Fe and Co too low in energy beside many of their compounds, so one that has been made can seem unstable, most of all where that element is among its competing phases.", "r²SCAN can give a metal moments that are too large, or that the real one lacks, and can choose the wrong order."], "caution": "Some of these results are doubtful; see the notes after them.", "structure": {"cell": {"a": 5.258, "c": 7.349}, "sites": [["Co", "2a", 0, 0, 0], ["Co", "8f", 0.25, 0.25, 0.25], ["Pd", "2b", 0, 0, 0.5], ["Pt", "4c", 0, 0.5, 0]], "relaxed_in": "r²SCAN", "starting_structure": "a calculated one from the Alexandria database"}, "values": {"log_moment_slope_with_log_volume": null, "hydrostatic_bulk_modulus_GPa": null}, "ground_state": {"method": "r²SCAN", "program": "dft", "energy_above_hull_meV_per_atom": 72, "magnetic_order": "ferromagnetic"}, "notes_on_the_results": {"notes": ["Under pressure the cell has a strain that costs next to nothing, so no slope is given.", "Its elastic constants didn't settle whether the structure is mechanically stable, and these results are for it with its symmetry kept.", "The remaining notes are on the crystal's structure and ground state.", "The search of magnetic orders also led to another form, with space group I4mm and 12.76 Å³ per atom, which is 3 meV per atom lower."]}, "run_times": {"this_property": ["r²SCAN relaxation in a fixed cell, 3 runs (8 atoms, 10×10×10 k-mesh, spin-polarised, 1 step): 16 to 27 s each on 16 vCPUs (Intel Xeon), summing to 60 s."]}}